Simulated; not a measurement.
{"formula": "Ta2Cr2C3", "space_group": "C2/m", "property": "pair of antisites", "of": {"defect": "Cr and Ta on each other's sites", "charge": 0}, "method": {"name": "r²SCAN supercell, relaxed in a fixed cell", "program": "dft", "known_error": "It wasn't checked against measurement; in our tests larger cells changed it by up to 0.52 eV, and may change it by more where the two atoms aren't neighbours or leave their sites."}, "notes": ["Two nearby atoms of unlike elements, from among Cr and Ta, were exchanged in an antiferromagnetic supercell of 70 atoms that repeats every 9.8 Å, and all atoms were relaxed in the fixed cell.", "The values leave out spin–orbit coupling.", "The remaining notes are on the crystal's structure and ground state.", "r²SCAN can give a metal moments that are too large, or that the real one lacks, and can choose the wrong order."], "structure": {"cell": {"a": 10.331, "b": 3.061, "c": 5.143, "beta": 107.78}, "sites": [["Ta", "4i", 0.3868, 0, 0.1512], ["Cr", "4i", 0.1531, 0, 0.3461], ["C", "2a", 0, 0, 0], ["C", "4i", 0.2439, 0, 0.7455]], "relaxed_in": "r²SCAN", "starting_structure": "a calculated one from the Alexandria database"}, "values": {"energy_to_exchange_two_nearby_atoms_eV": 1.22}, "ground_state": {"method": "r²SCAN", "program": "dft", "energy_above_hull_meV_per_atom": 0, "magnetic_order": "antiferromagnetic"}, "notes_on_the_results": {"notes": ["The cheapest pair is Cr–Ta (3.14 Å), whose exchange takes 1.22 eV.", "The mean distance to the atoms that were nearest to each site goes from 1.99 to 2.11 Å with Ta on Cr's site (4 C) and from 2.20 to 2.14 Å with Cr on Ta's site (5 C).", "The exchanged atoms' moments: Cr +2.1 μB, against +1.3 on its own site. Each is counted in a sphere whose size follows the atom's shortest bond, so part of a change can come from that. It has a net moment of 0.52 μB.", "A learned potential (PET-OMat) gave DFT its first guesses, and found no other low minimum by pushing the atoms around this pair, leaving aside any in which it goes back. Also relaxed: Cr–Ta (3.04 Å), 0.01 eV higher; Cr–Ta (2.90 Å), 0.06 eV higher; Cr–Ta (2.88 Å), 0.13 eV higher."]}, "run_times": {"this_property": ["The learned potential PET-OMat, relaxations of a supercell with an antisite pair (70 atoms, 4 defect positions): 38 s on 16 vCPUs (AMD EPYC).", "r²SCAN relaxation in a fixed cell, 7 runs (70 atoms, 3×3×3 k-mesh, spin-polarised): from 2.2 min (4 steps) to 6.4 min (5 steps) on 16 vCPUs (Intel Xeon), summing to 28 min.", "r²SCAN single point, 18 runs (spin-polarised): from 9 s (14 atoms, 135 k-points) to 23 min (70 atoms, 192 k-points) on 16 vCPUs (Intel Xeon), summing to 97 min.", "Together these used 34 vCPU-hours.", "Its runs, timed or not, include those on the perfect crystal."]}}